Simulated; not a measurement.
{"formula": "Ca4Ag5Au2", "space_group": "P2/m", "property": "Mössbauer parameters", "of": {"nucleus": "197Au"}, "method": {"name": "r²SCAN", "program": "dft", "known_error": "Those of linear gold(I) were 11 to 38% too small, and those of square-planar gold(III) up to 1.9 mm/s off, most of all where the measured one is near zero."}, "notes": ["Spin–orbit coupling is left out, which can move the gradients at and beside Au. In our tests it moved some heavy elements' by next to nothing, and Bi's in Bi₂Se₃ by over half.", "The line was fitted to shifts from −1.47 to +2.45 mm/s, so one outside that range may be further off."], "values": {"sites": {"Au": {"isomer_shift_mm_per_s": null, "quadrupole_splitting_mm_per_s": 2.66, "Vzz_1e21_V_per_m2": 24.8, "asymmetry": 0.27, "Vzz_axis": "along b"}}}, "structure": {"cell": {"a": 7.295, "b": 4.098, "c": 8.74, "beta": 94.72}, "sites": [["Ca", "2m", 0.2612, 0, 0.5843], ["Ca", "2m", 0.2832, 0, 0.1264], ["Ag", "1b", 0, 0.5, 0], ["Ag", "2n", 0.0287, 0.5, 0.327], ["Ag", "2n", 0.3415, 0.5, 0.8689], ["Au", "2n", 0.4116, 0.5, 0.3552]], "relaxed_in": "r²SCAN", "starting_structure": "a calculated one from the Alexandria database"}, "ground_state": {"method": "r²SCAN", "program": "dft", "energy_above_hull_meV_per_atom": 63, "magnetic_order": "none"}, "notes_on_the_results": {"notes": ["The parameters are for atoms at rest. Velocities are for the γ ray of 77.3 keV. The splitting has the sign of eQVzz, for the ground level's tabulated quadrupole moment Q of +547 mb (Stone, IAEA, INDC(NDS)-0833, 2021).", "At Au the isomer shift comes out as +6.15 mm/s.", "By Löwdin's projections in the DFT code, Au's d orbitals hold 9.71 electrons, and dxy + dx²−y² − (dxz + dyz)/2 − dz² is +0.01, with z along the axis of Vzz. These counts move charge from anions to cations, so they compare only between sites with like neighbours, and to about 0.03 electron. A positive imbalance makes Vzz more positive, but uneven p orbitals, which aren't counted, often outweigh it.", "The isomer shift is against a source in Pt, from the density at the nucleus by a straight line that is fitted to the measured shifts of 12 sites. It misses those by nearly a fifth of their range, so the shift isn't given as a value."]}, "run_times": {"this_property": ["r²SCAN single point with electric field gradients (11 atoms, 720 k-points): 48 s on 16 vCPUs (Intel Xeon).", "r²SCAN single point with electric field gradients on a coarser k-mesh as a check (11 atoms, 336 k-points): 98 s on 4 vCPUs (Intel Xeon).", "r²SCAN single point (11 atoms, 336 k-points): 22 s on 16 vCPUs (AMD EPYC).", "Together these used 25 vCPU-minutes."]}}